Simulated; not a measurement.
{"formula": "RbCa2NpBr8", "space_group": "P2/m", "property": "magnetic ground state among collinear orders", "method": {"name": "r²SCAN+rVV10", "program": "dft", "known_error": "On compounds of Ce, Yb and the actinides in our tests, it told rightly whether a magnet has a net moment or is an antiferromagnet in 29 of 41, and gave moments to 30 of 43 that have no magnetic order."}, "notes": ["The moments are spins alone, and a site's is that within a sphere whose radius is about 0.4 of its atom's shortest bond.", "The values with spin–orbit coupling rest on a further run, with no atom moved and the spins started along c. All the others leave it out. A small change in an actinide's spin doesn't show that the coupling matters little.", "A partly filled 5f shell has several states in r²SCAN, and a calculation can end in one that is up to 0.1 eV per atom above the lowest, with another gap and another ranking of the magnetic orders.", "The moments on neptunium are the spins alone, without the orbital moment, which opposes the spin and is usually as large or larger. The real moments on neptunium, and their order, may be quite different, or they may vanish.", "r²SCAN puts the filled 5f levels of neptunium too high and the empty ones too low, so the real gap may be much wider than r²SCAN's, as it was by 1.5 to 2 eV in our tests of three dioxides.", "With spin–orbit coupling a gap in r²SCAN+rVV10 is usually too narrow, so it needn't be nearer the real one than the gap without."], "caution": "Some of these results are doubtful; see the notes after them.", "structure": {"cell": {"a": 6.785, "b": 8.997, "c": 6.966, "beta": 90.51}, "sites": [["Rb", "1a", 0, 0, 0], ["Ca", "2l", 0.5, 0.2455, 0.5], ["Np", "1b", 0, 0.5, 0], ["Br", "2m", 0.2629, 0, 0.6156], ["Br", "2n", 0.2567, 0.5, 0.6567], ["Br", "4o", 0.265, 0.2815, 0.156]], "relaxed_in": "r²SCAN+rVV10", "starting_structure": "a calculated one from the Alexandria database"}, "values": {"magnetic_order": "antiferromagnetic", "kind_of_order_is_decided_in_this_method": false, "net_moment_μB_per_formula_unit": 0.0, "site_moments_μB": {"Np": [3.76, -3.76]}, "with_spin_orbit": {"sizes_of_spin_moments_μB": {"Np": 3.63}}, "without_it_on_the_same_k_points": {"sizes_of_spin_moments_μB": {"Np": 3.76}}, "list_of_orders_from_another_structure_or_filling": null}, "ground_state": {"method": "r²SCAN+rVV10", "program": "dft", "energy_above_hull_meV_per_atom": 81}, "notes_on_the_results": {"notes": ["The magnetic order is undecided, since the lowest states are too close to rank with confidence. One of them has a net moment of 4.0 μB per formula unit, and the values are for another. Spins are parallel out to 6.97 Å, and opposed in all of the Np–Np pairs at 9.00 Å and in none at 9.68 Å. The spins form alternating (010) layers, 9.0 Å apart. With its spins parallel, the net moment is 4.00 μB per formula unit, which counts the spin outside the spheres too.", "No state is clearly lower than this one, of those found from eight collinear starts. The comparison of the orders puts this state 0.1 meV per Np above parallel spins. That is within these runs' error.", "The rougher runs and the final ones disagree, so the differences from parallel spins in the rougher runs aren't couplings of the spins, and the order is in doubt.", "Parallel spins gain 53 meV per Np in a state that another run of the search reached, and that their final run lacks. The comparison of the orders is with that run, which has 20% of this state's k-points. Such a coarse mesh can put its energy several meV per magnetic atom off. So the difference isn't counted as a coupling of the spins, and parallel ones may lie lower still. Much of that gain may come from another filling of the f orbitals."]}}